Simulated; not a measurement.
{"formula": "ZnWO3F2", "space_group": "Cmcm", "property": "point defect", "of": {"defect": "F on O's site", "site": ["O", "8f", 0, 0.157, 0.11]}, "method": {"name": "r²SCAN supercell at one k-point, searched from several starting structures in PBEsol, corrected for its size, and set against HSE06's band edges", "program": "VASP 6.6.1, with our DFT code for the band edges and the permittivity, and pydefect 0.10.1 for the correction"}, "notes": ["Charges from +1 to −1 were calculated, in a supercell of 70 atoms whose images lie 9.6 Å apart. There, at one mean-value k-point, away from Γ, VASP relaxed eleven defect structures with PBEsol, and then, with r²SCAN, the best at each charge that the defect held. A relaxation stops, often at its first step in the second functional, once it is predicted to gain under 4 meV more in the first or 8 meV in the second, and that gain is counted. One that runs out of steps may have up to 50 meV left. The size correction (after Kumagai and Oba) uses a static permittivity of 9 to 62 by axis. Of two sites it is on the one that is lowest at a charge of +1, by 0.23 eV in PBEsol. Its other charges were started only there, and on another site its levels may differ.", "The band edges are HSE06's, by our DFT code, 5.0 eV apart. Aligned by the mean electrostatic potential, HSE06's valence-band top lies 0.82 eV below r²SCAN's, and its conduction-band bottom 0.42 eV above r²SCAN's, whose gap is 3.81 eV with the supercell's settings. These values leave out spin–orbit coupling, which narrows the ground state's gap by 0.03 eV. Unless it is said below, a deep level stays put while those edges move, so its depth changes by that edge's shift.", "Only the nearest neighbours are listed, so longer bonds may be left out.", "The remaining notes are on the crystal's structure and ground state.", "In a wide-gap oxide of Ti, V, Nb, Ta, Mo or W, the gap in r²SCAN is typically 0 to 15% below the measured edge of absorption, by our tests."], "caution": "Some of these results are doubtful; see the notes after them.", "values": {"stable_charges": null, "transition_levels": null, "formation_energy_with_fermi_level_at_valence_band_top_eV": null, "formation_energy_with_fermi_level_in_mid_gap_eV": null}, "structure": {"cell": {"a": 3.655, "b": 10.042, "c": 9.627}, "sites": [["Zn", "4a", 0, 0, 0], ["W", "4c", 0, 0.2686, 0.25], ["O", "4c", 0, 0.8136, 0.25], ["O", "8f", 0, 0.157, 0.11], ["F", "8f", 0, 0.4296, 0.1095]], "relaxed_in": "r²SCAN", "starting_structure": "a calculated one from the Open Quantum Materials Database"}, "ground_state": {"method": "r²SCAN", "program": "our DFT code", "energy_above_hull_meV_per_atom": 14, "magnetic_order": "none"}, "notes_on_the_results": {"notes": ["The defect's levels aren't settled, since at a charge of −1 the whole cell rearranged. Started from the same rearrangement, the perfect supercell gains nothing that matters in PBEsol, so the rearrangement is the defect's own, and reaches too far for this cell.", "The study goes on without counting those runs of the defect, so none of the numbers below is settled. As the Fermi level rises through the gap, the defect's charge goes from +1 to 0, then −1. (+1/0) lies 3.99 eV above the valence-band top and 1.05 eV below the conduction-band bottom. (0/−1) lies 4.97 eV above the valence-band top and 0.07 eV below the conduction-band bottom. A missing state could only deepen the donor level.", "At a charge of +1, it has 1 W at 1.93 Å and 1 Zn at 2.01 Å, where O had 1 W at 1.75 Å and 1 Zn at 1.90 Å. At a charge of 0, with one unpaired electron and 69% of the atoms' spin on one W, it has 1 Zn at 1.98 Å and 1 W at 1.98 Å, where O had 1 W at 1.75 Å and 1 Zn at 1.90 Å. At a charge of −1, it has 1 Zn at 1.96 Å and 1 W at 2.00 Å, where O had 1 W at 1.75 Å and 1 Zn at 1.90 Å.", "Formation energy, not settled: −0.57 eV with the Fermi level in mid-gap (−3.09 eV at the valence-band top and 0.82 eV at the conduction-band bottom), under the conditions of growth that favour the defect most, with chemical potentials, counted from the elements at 0 K, of −3.06 eV for F and −2.29 eV for O, in equilibrium with solid WO₃ from the Materials Project, solid W₉O₂₆ (structure by analogy) and solid WO₂F₂ from the Materials Project. Under the conditions that favour it least, it costs 0.76 eV more. Where the energy is below zero, the defect would form until it had moved the Fermi level. These energies put the crystal 14 meV per atom above its competing phases of other formulas, which is within the functional's error, so it is taken as level with them, which narrows the chemical potentials' range or fixes them.", "At a charge of 0 the defect can capture a hole from the valence-band top, which frees 3.99 eV. Its luminescence isn't settled, since its levels aren't, so these numbers are only for information. The atoms then move, by 2.0 amu^½ Å in mass-weighted distance, and give 1.01 eV to phonons, so the emission peaks at 2.97 eV. Of that relaxation, 0.46 eV is the correction for the cell's size, mostly for the ions' polarisation beyond it. The motion and its forces are only those within the cell. By the forces that set off that motion, the phonons' mean energy is 93 meV, and so the Huang–Rhys factor is 11. That makes the band 0.73 eV wide at half its height in the cold, and 0.74 eV at 300 K. The two states' parabolas cross 2.2 eV up, which is the classical barrier to capture without light. Any error in HSE06's gap passes into these energies.", "At a charge of −1 at least one starting structure didn't settle, or rearranged the whole cell, and is left out. (0/−1) lies inside r²SCAN's own conduction band, and is in the gap only if it really stays put while that edge moves to HSE06's.", "These further numbers aren't settled. Another state at a charge of −1 isn't counted, since the whole cell rearranged. If it is counted, then by r²SCAN's own states, at +1, 0 and −1, (0/−1) lies 0.29 eV below the conduction-band bottom.", "The remaining notes are on the crystal's structure and ground state.", "The crystal's relaxation began in space group P2_1/m with 14 atoms in the primitive cell, and ended within 0.03 Å of the higher symmetry of space group Cmcm."], "on_the_method": {"known_error": "This sort of defect wasn't checked systematically, but donors' levels deeper than 0.1 eV were 0.4 eV from measured ones on average, and anion vacancies' 0.6 eV; formation energies were 0.5 eV off for Schottky and Frenkel pairs, nearly all in halides, and a like calculation of neutral oxygen vacancies was 0.8 eV off."}}, "run_times": {"this_property": ["Our DFT code, r²SCAN single point, 2 runs (14 atoms): 8 s (60 k-points) and 16 s (234 k-points) on 4 vCPUs (AMD EPYC).", "Our DFT code, HSE06 single point with band energies (14 atoms, 30 k-points, bands at 7 k-points): 61 s on 16 vCPUs (AMD EPYC).", "Our DFT code, r²SCAN single point with band energies (14 atoms, 108 k-points, bands at 4 k-points): 12 s on 4 vCPUs (AMD EPYC).", "Our DFT code, r²SCAN DFPT Γ-point phonons, permittivity and Born charges with their ground state (14 atoms, 60 k-points, further k-points of its own for the field's response): 36 s on 16 vCPUs (AMD EPYC).", "pydefect, finite-size charge corrections, 14 runs: 2 to 4 s each on 4 vCPUs, summing to 35 s.", "Its runs, timed or not, include those on the perfect crystal, and any on an element, but not those behind its hull of competing phases."]}}